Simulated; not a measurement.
{"formula": "Hf2CrSi2", "space_group": "P4/mbm", "property": "magnetic moments under pressure", "method": {"name": "r²SCAN, from cells of slightly less and more volume with the shape and atoms relaxed, at 0 K", "program": "dft", "known_error": "In our tests of r²SCAN on three strongly magnetic metals, the net moment's fall with pressure was within 12% of the measured one in two of them, but three times too small in YFe₂, and in 29 crystals whose d ln m/d ln V was 1 or more, another meta-GGA found no magnetic order in half, and typically differed by a factor of two in the rest."}, "notes": ["The values leave out spin–orbit coupling.", "The remaining notes are on the crystal's structure and ground state.", "r²SCAN puts the magnetic metals Cr, Fe and Co too low in energy beside many of their compounds, so one that has been made can seem unstable, most of all where that element is among its competing phases.", "r²SCAN can give a metal moments that are too large, or that the real one lacks, and can choose the wrong order."], "caution": "The crystal's structure or ground state is in some doubt; see the notes after the results.", "structure": {"cell": {"a": 6.48, "c": 3.917}, "sites": [["Hf", "4g", 0.1735, 0.6735, 0], ["Cr", "2b", 0, 0, 0.5], ["Si", "4h", 0.3686, 0.8686, 0.5]], "relaxed_in": "r²SCAN", "starting_structure": "a calculated one from the Alexandria database"}, "values": {"log_moment_slope_with_log_volume": 1.63, "hydrostatic_bulk_modulus_GPa": 146}, "ground_state": {"method": "r²SCAN", "program": "dft", "energy_above_hull_meV_per_atom": 64, "magnetic_order": "antiferromagnetic"}, "notes_on_the_results": {"notes": ["With 2% less and more volume (steps of 0.02 in ln V), and the shape and atoms relaxed, in the same magnetic order, the pressure changes by +3.03 and −2.81 GPa, which is a bulk modulus of 146 GPa. Each 1% of volume changes a by 0.33% and c by 0.34%.", "The integral of the spin density's size, which is 0.70 μB per atom, changes by −3.38% when squeezed and by +3.12% when stretched, so d ln m/d ln V is 1.63.", "The remaining notes are on the crystal's structure and ground state.", "In its magnetic order, a distortion strains the crystal by up to 0.3%, which is averaged out in the structure that is given."]}, "run_times": {"this_property": ["r²SCAN relaxation in a fixed cell, 8 runs (20 atoms, 256 k-points, spin-polarised): from 83 s (2 steps) to 2.8 min (3 steps) on 16 vCPUs (Intel Xeon), summing to 14 min."]}}